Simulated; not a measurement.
{"series": "the N vacancy in a stack of Al₀.₂₅Ga₀.₇₅N on GaN(0001), by its depth at interface 1, the Ga face, (0001), of GaN under Al₀.₂₅Ga₀.₇₅N", "what_changes": "its depth, and with it the local bonds and strain, and the potential of any built-in field, which in a glass is an accident of this small cell", "about": "These values are gathered from the members' own records, and the series may have further members that aren't given here. A pair of members is compared in the methods that have both. The methods disagree on it if two put it in opposite orders, each by more than any stated margin, and it's otherwise too close to tell if one is within that margin. Signs are counted likewise. A percentage is null where the mean size is within the margin. Agreement between methods doesn't show that they're right.", "quantities": [{"quantity": "the level +3/+2, in eV over the valence edge of GaN", "methods_and_checks": ["Plane-wave PAW DFT, with waves that fade out about a cutoff of 510 eV and end at 561, the one k-point (¼, ¼, ¼) and 0.01 eV of Gaussian smearing. The meta-GGA r²SCAN and the screened hybrid HSE06 each relaxed all the atoms, at a fixed lattice. Each cell is a periodic stack of 200 to 350 atoms or so, and a charge's images are corrected for in a model of layered dielectrics. Each charge has the lowest form that a search found near that site with the charge kept at the defect. Where a level lies outside the stack's gap, one of its charges is only metastable, and may lie several eV over a form that gives its carrier to the bands. A layer's band edges are calculated apart, in the same functional on a k-mesh, and lined up by the potential at its inner atoms. They are the bulk material's, and lack a thin layer's confinement, though a monolayer's are those of the lone sheet. A crystal's have r²SCAN's shift from spin–orbit coupling, which nothing else has, and a glass's lie in the tails of its bands. Against 10 measured levels of dangling bonds at Si and SiC under SiO₂, HSE06 was 0.58 eV off on average (28% of the gap). That failed our check, as it did no better between like cases than predicting no change. On Si its +1/0 levels were on average 0.31 eV too low (28%), and its 0/−1 levels 0.13 eV too high (12%). On SiC those of a C adatom over a second-layer C, which may not be the measured centre, were 2.01 eV too high (62%). Against 46 measured levels of main-group defects in bulk crystals, placed in the middle of such stacks' channels, HSE06 gave a value for 43, and was 0.13 eV off on average (7% of the gap). That missed our marks, but beat predicting no change between like cases. Against 24 measured levels of transition metals placed likewise, HSE06 was 0.18 eV off on average (13% of the gap). That passed our check. Against 7 measured valence offsets of heterojunctions, HSE06 was 0.12 eV off on average (23% of their size). That missed our marks, but beat predicting no change between like cases. HSE06's isotropic hyperfine couplings were a median of 22% from 9 measured ones. That missed our marks, but beat predicting no change between like cases."], "members": [{"member": "6.2 Å into the GaN from interface 2, the N face, (000-1), of GaN against Al₀.₂₅Ga₀.₇₅N (at N69, which was bonded to four Ga)", "note": "In HSE06 these two charges are never the lowest together.", "HSE06": 0.52, "HISS": 0.92, "TASK": 0.06, "r²SCAN": -0.07}, {"member": "4.2 Å into the GaN from interface 1, the Ga face, (0001), of GaN under Al₀.₂₅Ga₀.₇₅N (at N97, which was bonded to four Ga)", "note": "In HSE06 these two charges are never the lowest together.", "HSE06": 0.52, "HISS": 0.93, "TASK": 0.06, "r²SCAN": -0.06}, {"member": "1.6 Å into the GaN from interface 1, the Ga face, (0001), of GaN under Al₀.₂₅Ga₀.₇₅N (at N133, which was bonded to four Ga)", "note": "In HSE06 these two charges are never the lowest together.", "HSE06": 0.5, "HISS": 0.92, "TASK": 0.04, "r²SCAN": -0.09}, {"member": "1.0 Å into the Al₀.₂₅Ga₀.₇₅N from interface 1, the Ga face, (0001), of GaN under Al₀.₂₅Ga₀.₇₅N (at N161, which was bonded to four Ga)", "note": "In HSE06 these two charges are never the lowest together.", "HSE06": 0.52, "HISS": 0.94, "TASK": 0.08, "r²SCAN": -0.06}, {"member": "3.5 Å into the Al₀.₂₅Ga₀.₇₅N from interface 1, the Ga face, (0001), of GaN under Al₀.₂₅Ga₀.₇₅N (at N193, which was bonded to three Ga and one Al)", "note": "In HSE06 these two charges are never the lowest together.", "HSE06": 0.72, "HISS": 1.14, "TASK": 0.32, "r²SCAN": 0.14}, {"member": "6.0 Å into the Al₀.₂₅Ga₀.₇₅N from interface 1, the Ga face, (0001), of GaN under Al₀.₂₅Ga₀.₇₅N (at N225, which was bonded to three Ga and one Al)", "note": "In HSE06 these two charges are never the lowest together.", "HSE06": 0.74, "HISS": 1.16, "TASK": 0.34}]}, {"quantity": "the level +3/+1, in eV over the valence edge of GaN", "methods_and_checks": ["Plane-wave PAW DFT, with waves that fade out about a cutoff of 510 eV and end at 561, the one k-point (¼, ¼, ¼) and 0.01 eV of Gaussian smearing. The meta-GGA r²SCAN and the screened hybrid HSE06 each relaxed all the atoms, at a fixed lattice. Each cell is a periodic stack of 200 to 350 atoms or so, and a charge's images are corrected for in a model of layered dielectrics. Each charge has the lowest form that a search found near that site with the charge kept at the defect. Where a level lies outside the stack's gap, one of its charges is only metastable, and may lie several eV over a form that gives its carrier to the bands. A layer's band edges are calculated apart, in the same functional on a k-mesh, and lined up by the potential at its inner atoms. They are the bulk material's, and lack a thin layer's confinement, though a monolayer's are those of the lone sheet. A crystal's have r²SCAN's shift from spin–orbit coupling, which nothing else has, and a glass's lie in the tails of its bands. Against 10 measured levels of dangling bonds at Si and SiC under SiO₂, HSE06 was 0.58 eV off on average (28% of the gap). That failed our check, as it did no better between like cases than predicting no change. On Si its +1/0 levels were on average 0.31 eV too low (28%), and its 0/−1 levels 0.13 eV too high (12%). On SiC those of a C adatom over a second-layer C, which may not be the measured centre, were 2.01 eV too high (62%). Against 46 measured levels of main-group defects in bulk crystals, placed in the middle of such stacks' channels, HSE06 gave a value for 43, and was 0.13 eV off on average (7% of the gap). That missed our marks, but beat predicting no change between like cases. Against 24 measured levels of transition metals placed likewise, HSE06 was 0.18 eV off on average (13% of the gap). That passed our check. Against 7 measured valence offsets of heterojunctions, HSE06 was 0.12 eV off on average (23% of their size). That missed our marks, but beat predicting no change between like cases. HSE06's isotropic hyperfine couplings were a median of 22% from 9 measured ones. That missed our marks, but beat predicting no change between like cases."], "members": [{"member": "6.2 Å into the GaN from interface 2, the N face, (000-1), of GaN against Al₀.₂₅Ga₀.₇₅N (at N69, which was bonded to four Ga)", "HSE06": 0.47, "HISS": 0.89, "TASK": -0.03, "r²SCAN": -0.09}, {"member": "4.2 Å into the GaN from interface 1, the Ga face, (0001), of GaN under Al₀.₂₅Ga₀.₇₅N (at N97, which was bonded to four Ga)", "HSE06": 0.47, "HISS": 0.9, "TASK": -0.03, "r²SCAN": -0.08}, {"member": "1.6 Å into the GaN from interface 1, the Ga face, (0001), of GaN under Al₀.₂₅Ga₀.₇₅N (at N133, which was bonded to four Ga)", "HSE06": 0.45, "HISS": 0.89, "TASK": -0.05, "r²SCAN": -0.11}, {"member": "1.0 Å into the Al₀.₂₅Ga₀.₇₅N from interface 1, the Ga face, (0001), of GaN under Al₀.₂₅Ga₀.₇₅N (at N161, which was bonded to four Ga)", "HSE06": 0.47, "HISS": 0.91, "TASK": 0.0, "r²SCAN": -0.08}, {"member": "3.5 Å into the Al₀.₂₅Ga₀.₇₅N from interface 1, the Ga face, (0001), of GaN under Al₀.₂₅Ga₀.₇₅N (at N193, which was bonded to three Ga and one Al)", "HSE06": 0.61, "HISS": 1.05, "TASK": 0.15, "r²SCAN": 0.06}, {"member": "6.0 Å into the Al₀.₂₅Ga₀.₇₅N from interface 1, the Ga face, (0001), of GaN under Al₀.₂₅Ga₀.₇₅N (at N225, which was bonded to three Ga and one Al)", "HSE06": 0.62, "HISS": 1.06, "TASK": 0.17, "r²SCAN": 0.08}], "agreement": {"margin": 0.05, "HISS against HSE06": {"on_each_member's_sign": {"agree": 6, "disagree": 0}, "on_each_pair's_order": {"agree": 8, "disagree": 0, "too_close_to_tell": 7}, "mean_difference": 0.435, "mean_absolute_difference_as_percent_of_the_mean_size": 84.5, "mean_absolute_difference_in_changes_between_members_as_percent_of_their_mean_size": 10.2}, "TASK against HSE06": {"on_each_member's_sign": {"agree": 2, "disagree": 0, "too_close_to_tell": 4}, "on_each_pair's_order": {"agree": 8, "disagree": 0, "too_close_to_tell": 7}, "mean_difference": -0.48, "mean_absolute_difference_as_percent_of_the_mean_size": 93.2, "mean_absolute_difference_in_changes_between_members_as_percent_of_their_mean_size": 31.5}, "r²SCAN against HSE06": {"on_each_member's_sign": {"agree": 2, "disagree": 4}, "on_each_pair's_order": {"agree": 8, "disagree": 0, "too_close_to_tell": 7}, "mean_difference": -0.552, "mean_absolute_difference_as_percent_of_the_mean_size": 107.1, "mean_absolute_difference_in_changes_between_members_as_percent_of_their_mean_size": 10.2}}}, {"quantity": "the level +2/+1, in eV over the valence edge of GaN", "methods_and_checks": ["Plane-wave PAW DFT, with waves that fade out about a cutoff of 510 eV and end at 561, the one k-point (¼, ¼, ¼) and 0.01 eV of Gaussian smearing. The meta-GGA r²SCAN and the screened hybrid HSE06 each relaxed all the atoms, at a fixed lattice. Each cell is a periodic stack of 200 to 350 atoms or so, and a charge's images are corrected for in a model of layered dielectrics. Each charge has the lowest form that a search found near that site with the charge kept at the defect. Where a level lies outside the stack's gap, one of its charges is only metastable, and may lie several eV over a form that gives its carrier to the bands. A layer's band edges are calculated apart, in the same functional on a k-mesh, and lined up by the potential at its inner atoms. They are the bulk material's, and lack a thin layer's confinement, though a monolayer's are those of the lone sheet. A crystal's have r²SCAN's shift from spin–orbit coupling, which nothing else has, and a glass's lie in the tails of its bands. Against 10 measured levels of dangling bonds at Si and SiC under SiO₂, HSE06 was 0.58 eV off on average (28% of the gap). That failed our check, as it did no better between like cases than predicting no change. On Si its +1/0 levels were on average 0.31 eV too low (28%), and its 0/−1 levels 0.13 eV too high (12%). On SiC those of a C adatom over a second-layer C, which may not be the measured centre, were 2.01 eV too high (62%). Against 46 measured levels of main-group defects in bulk crystals, placed in the middle of such stacks' channels, HSE06 gave a value for 43, and was 0.13 eV off on average (7% of the gap). That missed our marks, but beat predicting no change between like cases. Against 24 measured levels of transition metals placed likewise, HSE06 was 0.18 eV off on average (13% of the gap). That passed our check. Against 7 measured valence offsets of heterojunctions, HSE06 was 0.12 eV off on average (23% of their size). That missed our marks, but beat predicting no change between like cases. HSE06's isotropic hyperfine couplings were a median of 22% from 9 measured ones. That missed our marks, but beat predicting no change between like cases."], "members": [{"member": "6.2 Å into the GaN from interface 2, the N face, (000-1), of GaN against Al₀.₂₅Ga₀.₇₅N (at N69, which was bonded to four Ga)", "note": "In HSE06 these two charges are never the lowest together.", "HSE06": 0.42, "HISS": 0.86, "TASK": -0.12, "r²SCAN": -0.11}, {"member": "4.2 Å into the GaN from interface 1, the Ga face, (0001), of GaN under Al₀.₂₅Ga₀.₇₅N (at N97, which was bonded to four Ga)", "note": "In HSE06 these two charges are never the lowest together.", "HSE06": 0.42, "HISS": 0.87, "TASK": -0.11, "r²SCAN": -0.1}, {"member": "1.6 Å into the GaN from interface 1, the Ga face, (0001), of GaN under Al₀.₂₅Ga₀.₇₅N (at N133, which was bonded to four Ga)", "note": "In HSE06 these two charges are never the lowest together.", "HSE06": 0.41, "HISS": 0.86, "TASK": -0.13, "r²SCAN": -0.12}, {"member": "1.0 Å into the Al₀.₂₅Ga₀.₇₅N from interface 1, the Ga face, (0001), of GaN under Al₀.₂₅Ga₀.₇₅N (at N161, which was bonded to four Ga)", "note": "In HSE06 these two charges are never the lowest together.", "HSE06": 0.42, "HISS": 0.87, "TASK": -0.09, "r²SCAN": -0.09}, {"member": "3.5 Å into the Al₀.₂₅Ga₀.₇₅N from interface 1, the Ga face, (0001), of GaN under Al₀.₂₅Ga₀.₇₅N (at N193, which was bonded to three Ga and one Al)", "note": "In HSE06 these two charges are never the lowest together.", "HSE06": 0.5, "HISS": 0.96, "TASK": -0.01, "r²SCAN": -0.02}, {"member": "6.0 Å into the Al₀.₂₅Ga₀.₇₅N from interface 1, the Ga face, (0001), of GaN under Al₀.₂₅Ga₀.₇₅N (at N225, which was bonded to three Ga and one Al)", "note": "In HSE06 these two charges are never the lowest together.", "HSE06": 0.51, "HISS": 0.96, "TASK": 0.0, "r²SCAN": 0.0}], "agreement": {"margin": 0.05, "HISS against HSE06": {"on_each_member's_sign": {"agree": 6, "disagree": 0}, "on_each_pair's_order": {"agree": 8, "disagree": 0, "too_close_to_tell": 7}, "mean_difference": 0.45, "mean_absolute_difference_as_percent_of_the_mean_size": 100.7, "mean_absolute_difference_in_changes_between_members_as_percent_of_their_mean_size": null}, "TASK against HSE06": {"on_each_member's_sign": {"agree": 0, "disagree": 4, "too_close_to_tell": 2}, "on_each_pair's_order": {"agree": 8, "disagree": 0, "too_close_to_tell": 7}, "mean_difference": -0.523, "mean_absolute_difference_as_percent_of_the_mean_size": 117.2, "mean_absolute_difference_in_changes_between_members_as_percent_of_their_mean_size": null}, "r²SCAN against HSE06": {"on_each_member's_sign": {"agree": 0, "disagree": 4, "too_close_to_tell": 2}, "on_each_pair's_order": {"agree": 8, "disagree": 0, "too_close_to_tell": 7}, "mean_difference": -0.52, "mean_absolute_difference_as_percent_of_the_mean_size": 116.4, "mean_absolute_difference_in_changes_between_members_as_percent_of_their_mean_size": null}}}, {"quantity": "the level +1/0, in eV over the valence edge of GaN", "methods_and_checks": ["Plane-wave PAW DFT, with waves that fade out about a cutoff of 510 eV and end at 561, the one k-point (¼, ¼, ¼) and 0.01 eV of Gaussian smearing. The meta-GGA r²SCAN and the screened hybrid HSE06 each relaxed all the atoms, at a fixed lattice. Each cell is a periodic stack of 200 to 350 atoms or so, and a charge's images are corrected for in a model of layered dielectrics. Each charge has the lowest form that a search found near that site with the charge kept at the defect. Where a level lies outside the stack's gap, one of its charges is only metastable, and may lie several eV over a form that gives its carrier to the bands. A layer's band edges are calculated apart, in the same functional on a k-mesh, and lined up by the potential at its inner atoms. They are the bulk material's, and lack a thin layer's confinement, though a monolayer's are those of the lone sheet. A crystal's have r²SCAN's shift from spin–orbit coupling, which nothing else has, and a glass's lie in the tails of its bands. Against 10 measured levels of dangling bonds at Si and SiC under SiO₂, HSE06 was 0.58 eV off on average (28% of the gap). That failed our check, as it did no better between like cases than predicting no change. On Si its +1/0 levels were on average 0.31 eV too low (28%), and its 0/−1 levels 0.13 eV too high (12%). On SiC those of a C adatom over a second-layer C, which may not be the measured centre, were 2.01 eV too high (62%). Against 46 measured levels of main-group defects in bulk crystals, placed in the middle of such stacks' channels, HSE06 gave a value for 43, and was 0.13 eV off on average (7% of the gap). That missed our marks, but beat predicting no change between like cases. Against 24 measured levels of transition metals placed likewise, HSE06 was 0.18 eV off on average (13% of the gap). That passed our check. Against 7 measured valence offsets of heterojunctions, HSE06 was 0.12 eV off on average (23% of their size). That missed our marks, but beat predicting no change between like cases. HSE06's isotropic hyperfine couplings were a median of 22% from 9 measured ones. That missed our marks, but beat predicting no change between like cases."], "members": [{"member": "6.2 Å into the GaN from interface 2, the N face, (000-1), of GaN against Al₀.₂₅Ga₀.₇₅N (at N69, which was bonded to four Ga)", "HSE06": 3.12, "HISS": 3.62, "TASK": 2.69, "r²SCAN": 2.45}, {"member": "4.2 Å into the GaN from interface 1, the Ga face, (0001), of GaN under Al₀.₂₅Ga₀.₇₅N (at N97, which was bonded to four Ga)", "HSE06": 3.11, "HISS": 3.62, "TASK": 2.69, "r²SCAN": 2.44}, {"member": "1.6 Å into the GaN from interface 1, the Ga face, (0001), of GaN under Al₀.₂₅Ga₀.₇₅N (at N133, which was bonded to four Ga)", "HSE06": 3.08, "HISS": 3.6, "TASK": 2.66, "r²SCAN": 2.41}, {"member": "1.0 Å into the Al₀.₂₅Ga₀.₇₅N from interface 1, the Ga face, (0001), of GaN under Al₀.₂₅Ga₀.₇₅N (at N161, which was bonded to four Ga)", "HSE06": 3.14, "HISS": 3.65, "TASK": 2.73, "r²SCAN": 2.47}, {"member": "3.5 Å into the Al₀.₂₅Ga₀.₇₅N from interface 1, the Ga face, (0001), of GaN under Al₀.₂₅Ga₀.₇₅N (at N193, which was bonded to three Ga and one Al)", "HSE06": 3.24, "HISS": 3.75, "TASK": 2.84, "r²SCAN": 2.58}, {"member": "6.0 Å into the Al₀.₂₅Ga₀.₇₅N from interface 1, the Ga face, (0001), of GaN under Al₀.₂₅Ga₀.₇₅N (at N225, which was bonded to three Ga and one Al)", "HSE06": 3.26, "HISS": 3.77, "TASK": 2.86, "r²SCAN": 2.6}], "agreement": {"margin": 0.05, "HISS against HSE06": {"on_each_member's_sign": {"agree": 6, "disagree": 0}, "on_each_pair's_order": {"agree": 8, "disagree": 0, "too_close_to_tell": 7}, "mean_difference": 0.51, "mean_absolute_difference_as_percent_of_the_mean_size": 16.1, "mean_absolute_difference_in_changes_between_members_as_percent_of_their_mean_size": 7.6}, "TASK against HSE06": {"on_each_member's_sign": {"agree": 6, "disagree": 0}, "on_each_pair's_order": {"agree": 9, "disagree": 0, "too_close_to_tell": 6}, "mean_difference": -0.413, "mean_absolute_difference_as_percent_of_the_mean_size": 13.1, "mean_absolute_difference_in_changes_between_members_as_percent_of_their_mean_size": 16.8}, "r²SCAN against HSE06": {"on_each_member's_sign": {"agree": 6, "disagree": 0}, "on_each_pair's_order": {"agree": 9, "disagree": 0, "too_close_to_tell": 6}, "mean_difference": -0.667, "mean_absolute_difference_as_percent_of_the_mean_size": 21.1, "mean_absolute_difference_in_changes_between_members_as_percent_of_their_mean_size": 6.1}}}, {"quantity": "the level 0/−1, in eV over the valence edge of GaN", "methods_and_checks": ["Plane-wave PAW DFT, with waves that fade out about a cutoff of 510 eV and end at 561, the one k-point (¼, ¼, ¼) and 0.01 eV of Gaussian smearing. The meta-GGA r²SCAN and the screened hybrid HSE06 each relaxed all the atoms, at a fixed lattice. Each cell is a periodic stack of 200 to 350 atoms or so, and a charge's images are corrected for in a model of layered dielectrics. Each charge has the lowest form that a search found near that site with the charge kept at the defect. Where a level lies outside the stack's gap, one of its charges is only metastable, and may lie several eV over a form that gives its carrier to the bands. A layer's band edges are calculated apart, in the same functional on a k-mesh, and lined up by the potential at its inner atoms. They are the bulk material's, and lack a thin layer's confinement, though a monolayer's are those of the lone sheet. A crystal's have r²SCAN's shift from spin–orbit coupling, which nothing else has, and a glass's lie in the tails of its bands. Against 10 measured levels of dangling bonds at Si and SiC under SiO₂, HSE06 was 0.58 eV off on average (28% of the gap). That failed our check, as it did no better between like cases than predicting no change. On Si its +1/0 levels were on average 0.31 eV too low (28%), and its 0/−1 levels 0.13 eV too high (12%). On SiC those of a C adatom over a second-layer C, which may not be the measured centre, were 2.01 eV too high (62%). Against 46 measured levels of main-group defects in bulk crystals, placed in the middle of such stacks' channels, HSE06 gave a value for 43, and was 0.13 eV off on average (7% of the gap). That missed our marks, but beat predicting no change between like cases. Against 24 measured levels of transition metals placed likewise, HSE06 was 0.18 eV off on average (13% of the gap). That passed our check. Against 7 measured valence offsets of heterojunctions, HSE06 was 0.12 eV off on average (23% of their size). That missed our marks, but beat predicting no change between like cases. HSE06's isotropic hyperfine couplings were a median of 22% from 9 measured ones. That missed our marks, but beat predicting no change between like cases."], "members": [{"member": "6.2 Å into the GaN from interface 2, the N face, (000-1), of GaN against Al₀.₂₅Ga₀.₇₅N (at N69, which was bonded to four Ga)", "HSE06": 3.18, "HISS": 3.67, "TASK": 2.73, "r²SCAN": 2.6}, {"member": "4.2 Å into the GaN from interface 1, the Ga face, (0001), of GaN under Al₀.₂₅Ga₀.₇₅N (at N97, which was bonded to four Ga)", "HSE06": 3.17, "HISS": 3.67, "TASK": 2.72, "r²SCAN": 2.59}, {"member": "1.6 Å into the GaN from interface 1, the Ga face, (0001), of GaN under Al₀.₂₅Ga₀.₇₅N (at N133, which was bonded to four Ga)", "HSE06": 3.15, "HISS": 3.66, "TASK": 2.71, "r²SCAN": 2.57}, {"member": "1.0 Å into the Al₀.₂₅Ga₀.₇₅N from interface 1, the Ga face, (0001), of GaN under Al₀.₂₅Ga₀.₇₅N (at N161, which was bonded to four Ga)", "HSE06": 3.2, "HISS": 3.7, "TASK": 2.77, "r²SCAN": 2.63}, {"member": "3.5 Å into the Al₀.₂₅Ga₀.₇₅N from interface 1, the Ga face, (0001), of GaN under Al₀.₂₅Ga₀.₇₅N (at N193, which was bonded to three Ga and one Al)", "HSE06": 3.39, "HISS": 3.91, "TASK": 3.01, "r²SCAN": 2.83}, {"member": "6.0 Å into the Al₀.₂₅Ga₀.₇₅N from interface 1, the Ga face, (0001), of GaN under Al₀.₂₅Ga₀.₇₅N (at N225, which was bonded to three Ga and one Al)", "HSE06": 3.42, "HISS": 3.94, "TASK": 3.03, "r²SCAN": 2.86}], "agreement": {"margin": 0.05, "HISS against HSE06": {"on_each_member's_sign": {"agree": 6, "disagree": 0}, "on_each_pair's_order": {"agree": 8, "disagree": 0, "too_close_to_tell": 7}, "mean_difference": 0.507, "mean_absolute_difference_as_percent_of_the_mean_size": 15.6, "mean_absolute_difference_in_changes_between_members_as_percent_of_their_mean_size": 10.8}, "TASK against HSE06": {"on_each_member's_sign": {"agree": 6, "disagree": 0}, "on_each_pair's_order": {"agree": 8, "disagree": 0, "too_close_to_tell": 7}, "mean_difference": -0.423, "mean_absolute_difference_as_percent_of_the_mean_size": 13.0, "mean_absolute_difference_in_changes_between_members_as_percent_of_their_mean_size": 26.6}, "r²SCAN against HSE06": {"on_each_member's_sign": {"agree": 6, "disagree": 0}, "on_each_pair's_order": {"agree": 8, "disagree": 0, "too_close_to_tell": 7}, "mean_difference": -0.572, "mean_absolute_difference_as_percent_of_the_mean_size": 17.6, "mean_absolute_difference_in_changes_between_members_as_percent_of_their_mean_size": 8.4}}}, {"quantity": "the formation energy of charge +3, in eV, with atoms exchanged with their elements and the Fermi level at the valence edge of GaN", "methods_and_checks": ["Plane-wave PAW DFT, with waves that fade out about a cutoff of 510 eV and end at 561, the one k-point (¼, ¼, ¼) and 0.01 eV of Gaussian smearing. The meta-GGA r²SCAN and the screened hybrid HSE06 each relaxed all the atoms, at a fixed lattice. Each cell is a periodic stack of 200 to 350 atoms or so, and a charge's images are corrected for in a model of layered dielectrics. Each charge has the lowest form that a search found near that site with the charge kept at the defect. Where a level lies outside the stack's gap, one of its charges is only metastable, and may lie several eV over a form that gives its carrier to the bands. A layer's band edges are calculated apart, in the same functional on a k-mesh, and lined up by the potential at its inner atoms. They are the bulk material's, and lack a thin layer's confinement, though a monolayer's are those of the lone sheet. A crystal's have r²SCAN's shift from spin–orbit coupling, which nothing else has, and a glass's lie in the tails of its bands. Against 10 measured levels of dangling bonds at Si and SiC under SiO₂, HSE06 was 0.58 eV off on average (28% of the gap). That failed our check, as it did no better between like cases than predicting no change. On Si its +1/0 levels were on average 0.31 eV too low (28%), and its 0/−1 levels 0.13 eV too high (12%). On SiC those of a C adatom over a second-layer C, which may not be the measured centre, were 2.01 eV too high (62%). Against 46 measured levels of main-group defects in bulk crystals, placed in the middle of such stacks' channels, HSE06 gave a value for 43, and was 0.13 eV off on average (7% of the gap). That missed our marks, but beat predicting no change between like cases. Against 24 measured levels of transition metals placed likewise, HSE06 was 0.18 eV off on average (13% of the gap). That passed our check. Against 7 measured valence offsets of heterojunctions, HSE06 was 0.12 eV off on average (23% of their size). That missed our marks, but beat predicting no change between like cases. HSE06's isotropic hyperfine couplings were a median of 22% from 9 measured ones. That missed our marks, but beat predicting no change between like cases."], "members": [{"member": "6.2 Å into the GaN from interface 2, the N face, (000-1), of GaN against Al₀.₂₅Ga₀.₇₅N (at N69, which was bonded to four Ga)", "HSE06": 0.14, "HISS": -0.68, "r²SCAN": 2.0}, {"member": "4.2 Å into the GaN from interface 1, the Ga face, (0001), of GaN under Al₀.₂₅Ga₀.₇₅N (at N97, which was bonded to four Ga)", "HSE06": 0.13, "HISS": -0.71, "r²SCAN": 2.0}, {"member": "1.6 Å into the GaN from interface 1, the Ga face, (0001), of GaN under Al₀.₂₅Ga₀.₇₅N (at N133, which was bonded to four Ga)", "HSE06": 0.17, "HISS": -0.68, "r²SCAN": 2.04}, {"member": "1.0 Å into the Al₀.₂₅Ga₀.₇₅N from interface 1, the Ga face, (0001), of GaN under Al₀.₂₅Ga₀.₇₅N (at N161, which was bonded to four Ga)", "HSE06": 0.08, "HISS": -0.78, "r²SCAN": 1.93}, {"member": "3.5 Å into the Al₀.₂₅Ga₀.₇₅N from interface 1, the Ga face, (0001), of GaN under Al₀.₂₅Ga₀.₇₅N (at N193, which was bonded to three Ga and one Al)", "r²SCAN": 2.04}, {"member": "6.0 Å into the Al₀.₂₅Ga₀.₇₅N from interface 1, the Ga face, (0001), of GaN under Al₀.₂₅Ga₀.₇₅N (at N225, which was bonded to three Ga and one Al)", "HSE06": 0.1, "r²SCAN": 1.98}]}, {"quantity": "the formation energy of charge +2, in eV, with atoms exchanged with their elements and the Fermi level at the valence edge of GaN", "methods_and_checks": ["Plane-wave PAW DFT, with waves that fade out about a cutoff of 510 eV and end at 561, the one k-point (¼, ¼, ¼) and 0.01 eV of Gaussian smearing. The meta-GGA r²SCAN and the screened hybrid HSE06 each relaxed all the atoms, at a fixed lattice. Each cell is a periodic stack of 200 to 350 atoms or so, and a charge's images are corrected for in a model of layered dielectrics. Each charge has the lowest form that a search found near that site with the charge kept at the defect. Where a level lies outside the stack's gap, one of its charges is only metastable, and may lie several eV over a form that gives its carrier to the bands. A layer's band edges are calculated apart, in the same functional on a k-mesh, and lined up by the potential at its inner atoms. They are the bulk material's, and lack a thin layer's confinement, though a monolayer's are those of the lone sheet. A crystal's have r²SCAN's shift from spin–orbit coupling, which nothing else has, and a glass's lie in the tails of its bands. Against 10 measured levels of dangling bonds at Si and SiC under SiO₂, HSE06 was 0.58 eV off on average (28% of the gap). That failed our check, as it did no better between like cases than predicting no change. On Si its +1/0 levels were on average 0.31 eV too low (28%), and its 0/−1 levels 0.13 eV too high (12%). On SiC those of a C adatom over a second-layer C, which may not be the measured centre, were 2.01 eV too high (62%). Against 46 measured levels of main-group defects in bulk crystals, placed in the middle of such stacks' channels, HSE06 gave a value for 43, and was 0.13 eV off on average (7% of the gap). That missed our marks, but beat predicting no change between like cases. Against 24 measured levels of transition metals placed likewise, HSE06 was 0.18 eV off on average (13% of the gap). That passed our check. Against 7 measured valence offsets of heterojunctions, HSE06 was 0.12 eV off on average (23% of their size). That missed our marks, but beat predicting no change between like cases. HSE06's isotropic hyperfine couplings were a median of 22% from 9 measured ones. That missed our marks, but beat predicting no change between like cases."], "members": [{"member": "6.2 Å into the GaN from interface 2, the N face, (000-1), of GaN against Al₀.₂₅Ga₀.₇₅N (at N69, which was bonded to four Ga)", "HSE06": 0.66, "HISS": 0.24, "r²SCAN": 1.94}, {"member": "4.2 Å into the GaN from interface 1, the Ga face, (0001), of GaN under Al₀.₂₅Ga₀.₇₅N (at N97, which was bonded to four Ga)", "HSE06": 0.66, "HISS": 0.23, "r²SCAN": 1.94}, {"member": "1.6 Å into the GaN from interface 1, the Ga face, (0001), of GaN under Al₀.₂₅Ga₀.₇₅N (at N133, which was bonded to four Ga)", "HSE06": 0.67, "HISS": 0.23, "r²SCAN": 1.95}, {"member": "1.0 Å into the Al₀.₂₅Ga₀.₇₅N from interface 1, the Ga face, (0001), of GaN under Al₀.₂₅Ga₀.₇₅N (at N161, which was bonded to four Ga)", "HSE06": 0.6, "r²SCAN": 1.87}, {"member": "3.5 Å into the Al₀.₂₅Ga₀.₇₅N from interface 1, the Ga face, (0001), of GaN under Al₀.₂₅Ga₀.₇₅N (at N193, which was bonded to three Ga and one Al)", "HSE06": 0.88, "HISS": 0.42, "r²SCAN": 2.17}, {"member": "6.0 Å into the Al₀.₂₅Ga₀.₇₅N from interface 1, the Ga face, (0001), of GaN under Al₀.₂₅Ga₀.₇₅N (at N225, which was bonded to three Ga and one Al)", "HSE06": 0.84, "HISS": 0.39, "r²SCAN": 2.14}]}, {"quantity": "the formation energy of charge +1, in eV, with atoms exchanged with their elements and the Fermi level at the valence edge of GaN", "methods_and_checks": ["Plane-wave PAW DFT, with waves that fade out about a cutoff of 510 eV and end at 561, the one k-point (¼, ¼, ¼) and 0.01 eV of Gaussian smearing. The meta-GGA r²SCAN and the screened hybrid HSE06 each relaxed all the atoms, at a fixed lattice. Each cell is a periodic stack of 200 to 350 atoms or so, and a charge's images are corrected for in a model of layered dielectrics. Each charge has the lowest form that a search found near that site with the charge kept at the defect. Where a level lies outside the stack's gap, one of its charges is only metastable, and may lie several eV over a form that gives its carrier to the bands. A layer's band edges are calculated apart, in the same functional on a k-mesh, and lined up by the potential at its inner atoms. They are the bulk material's, and lack a thin layer's confinement, though a monolayer's are those of the lone sheet. A crystal's have r²SCAN's shift from spin–orbit coupling, which nothing else has, and a glass's lie in the tails of its bands. Against 10 measured levels of dangling bonds at Si and SiC under SiO₂, HSE06 was 0.58 eV off on average (28% of the gap). That failed our check, as it did no better between like cases than predicting no change. On Si its +1/0 levels were on average 0.31 eV too low (28%), and its 0/−1 levels 0.13 eV too high (12%). On SiC those of a C adatom over a second-layer C, which may not be the measured centre, were 2.01 eV too high (62%). Against 46 measured levels of main-group defects in bulk crystals, placed in the middle of such stacks' channels, HSE06 gave a value for 43, and was 0.13 eV off on average (7% of the gap). That missed our marks, but beat predicting no change between like cases. Against 24 measured levels of transition metals placed likewise, HSE06 was 0.18 eV off on average (13% of the gap). That passed our check. Against 7 measured valence offsets of heterojunctions, HSE06 was 0.12 eV off on average (23% of their size). That missed our marks, but beat predicting no change between like cases. HSE06's isotropic hyperfine couplings were a median of 22% from 9 measured ones. That missed our marks, but beat predicting no change between like cases."], "members": [{"member": "6.2 Å into the GaN from interface 2, the N face, (000-1), of GaN against Al₀.₂₅Ga₀.₇₅N (at N69, which was bonded to four Ga)", "HSE06": 1.08, "HISS": 1.1, "r²SCAN": 1.83}, {"member": "4.2 Å into the GaN from interface 1, the Ga face, (0001), of GaN under Al₀.₂₅Ga₀.₇₅N (at N97, which was bonded to four Ga)", "HSE06": 1.08, "HISS": 1.09, "r²SCAN": 1.83}, {"member": "1.6 Å into the GaN from interface 1, the Ga face, (0001), of GaN under Al₀.₂₅Ga₀.₇₅N (at N133, which was bonded to four Ga)", "HSE06": 1.08, "HISS": 1.09, "r²SCAN": 1.83}, {"member": "1.0 Å into the Al₀.₂₅Ga₀.₇₅N from interface 1, the Ga face, (0001), of GaN under Al₀.₂₅Ga₀.₇₅N (at N161, which was bonded to four Ga)", "HSE06": 1.02, "HISS": 1.04, "r²SCAN": 1.78}, {"member": "3.5 Å into the Al₀.₂₅Ga₀.₇₅N from interface 1, the Ga face, (0001), of GaN under Al₀.₂₅Ga₀.₇₅N (at N193, which was bonded to three Ga and one Al)", "HSE06": 1.38, "HISS": 1.37, "r²SCAN": 2.16}, {"member": "6.0 Å into the Al₀.₂₅Ga₀.₇₅N from interface 1, the Ga face, (0001), of GaN under Al₀.₂₅Ga₀.₇₅N (at N225, which was bonded to three Ga and one Al)", "HSE06": 1.35, "HISS": 1.35, "r²SCAN": 2.13}], "agreement": {"margin": 0.05, "all methods": {"on_each_member's_sign": {"agree": 6, "disagree": 0}, "on_each_pair's_order": {"agree": 8, "disagree": 0, "too_close_to_tell": 7}}, "HISS against HSE06": {"on_each_member's_sign": {"agree": 6, "disagree": 0}, "on_each_pair's_order": {"agree": 9, "disagree": 0, "too_close_to_tell": 6}, "mean_difference": 0.00833, "mean_absolute_difference_as_percent_of_the_mean_size": 1.0, "mean_absolute_difference_in_changes_between_members_as_percent_of_their_mean_size": 8.0}, "r²SCAN against HSE06": {"on_each_member's_sign": {"agree": 6, "disagree": 0}, "on_each_pair's_order": {"agree": 8, "disagree": 0, "too_close_to_tell": 7}, "mean_difference": 0.762, "mean_absolute_difference_as_percent_of_the_mean_size": 65.4, "mean_absolute_difference_in_changes_between_members_as_percent_of_their_mean_size": 9.6}}}, {"quantity": "the formation energy of charge 0, in eV, with atoms exchanged with their elements", "methods_and_checks": ["Plane-wave PAW DFT, with waves that fade out about a cutoff of 510 eV and end at 561, the one k-point (¼, ¼, ¼) and 0.01 eV of Gaussian smearing. The meta-GGA r²SCAN and the screened hybrid HSE06 each relaxed all the atoms, at a fixed lattice. Each cell is a periodic stack of 200 to 350 atoms or so, and a charge's images are corrected for in a model of layered dielectrics. Each charge has the lowest form that a search found near that site with the charge kept at the defect. Where a level lies outside the stack's gap, one of its charges is only metastable, and may lie several eV over a form that gives its carrier to the bands. A layer's band edges are calculated apart, in the same functional on a k-mesh, and lined up by the potential at its inner atoms. They are the bulk material's, and lack a thin layer's confinement, though a monolayer's are those of the lone sheet. A crystal's have r²SCAN's shift from spin–orbit coupling, which nothing else has, and a glass's lie in the tails of its bands. Against 10 measured levels of dangling bonds at Si and SiC under SiO₂, HSE06 was 0.58 eV off on average (28% of the gap). That failed our check, as it did no better between like cases than predicting no change. On Si its +1/0 levels were on average 0.31 eV too low (28%), and its 0/−1 levels 0.13 eV too high (12%). On SiC those of a C adatom over a second-layer C, which may not be the measured centre, were 2.01 eV too high (62%). Against 46 measured levels of main-group defects in bulk crystals, placed in the middle of such stacks' channels, HSE06 gave a value for 43, and was 0.13 eV off on average (7% of the gap). That missed our marks, but beat predicting no change between like cases. Against 24 measured levels of transition metals placed likewise, HSE06 was 0.18 eV off on average (13% of the gap). That passed our check. Against 7 measured valence offsets of heterojunctions, HSE06 was 0.12 eV off on average (23% of their size). That missed our marks, but beat predicting no change between like cases. HSE06's isotropic hyperfine couplings were a median of 22% from 9 measured ones. That missed our marks, but beat predicting no change between like cases."], "members": [{"member": "6.2 Å into the GaN from interface 2, the N face, (000-1), of GaN against Al₀.₂₅Ga₀.₇₅N (at N69, which was bonded to four Ga)", "HSE06": 4.19, "HISS": 4.72, "r²SCAN": 4.27}, {"member": "4.2 Å into the GaN from interface 1, the Ga face, (0001), of GaN under Al₀.₂₅Ga₀.₇₅N (at N97, which was bonded to four Ga)", "HSE06": 4.18, "HISS": 4.71, "r²SCAN": 4.27}, {"member": "1.6 Å into the GaN from interface 1, the Ga face, (0001), of GaN under Al₀.₂₅Ga₀.₇₅N (at N133, which was bonded to four Ga)", "HSE06": 4.16, "HISS": 4.68, "r²SCAN": 4.24}, {"member": "1.0 Å into the Al₀.₂₅Ga₀.₇₅N from interface 1, the Ga face, (0001), of GaN under Al₀.₂₅Ga₀.₇₅N (at N161, which was bonded to four Ga)", "HSE06": 4.16, "HISS": 4.69, "r²SCAN": 4.25}, {"member": "3.5 Å into the Al₀.₂₅Ga₀.₇₅N from interface 1, the Ga face, (0001), of GaN under Al₀.₂₅Ga₀.₇₅N (at N193, which was bonded to three Ga and one Al)", "HSE06": 4.62, "HISS": 5.13, "r²SCAN": 4.73}, {"member": "6.0 Å into the Al₀.₂₅Ga₀.₇₅N from interface 1, the Ga face, (0001), of GaN under Al₀.₂₅Ga₀.₇₅N (at N225, which was bonded to three Ga and one Al)", "HSE06": 4.61, "HISS": 5.12, "r²SCAN": 4.73}], "agreement": {"margin": 0.05, "all methods": {"on_each_member's_sign": {"agree": 6, "disagree": 0}, "on_each_pair's_order": {"agree": 8, "disagree": 0, "too_close_to_tell": 7}}, "HISS against HSE06": {"on_each_member's_sign": {"agree": 6, "disagree": 0}, "on_each_pair's_order": {"agree": 8, "disagree": 0, "too_close_to_tell": 7}, "mean_difference": 0.522, "mean_absolute_difference_as_percent_of_the_mean_size": 12.1, "mean_absolute_difference_in_changes_between_members_as_percent_of_their_mean_size": 4.6}, "r²SCAN against HSE06": {"on_each_member's_sign": {"agree": 6, "disagree": 0}, "on_each_pair's_order": {"agree": 8, "disagree": 0, "too_close_to_tell": 7}, "mean_difference": 0.095, "mean_absolute_difference_as_percent_of_the_mean_size": 2.2, "mean_absolute_difference_in_changes_between_members_as_percent_of_their_mean_size": 7.9}}}, {"quantity": "the formation energy of charge −1, in eV, with atoms exchanged with their elements and the Fermi level at the valence edge of GaN", "methods_and_checks": ["Plane-wave PAW DFT, with waves that fade out about a cutoff of 510 eV and end at 561, the one k-point (¼, ¼, ¼) and 0.01 eV of Gaussian smearing. The meta-GGA r²SCAN and the screened hybrid HSE06 each relaxed all the atoms, at a fixed lattice. Each cell is a periodic stack of 200 to 350 atoms or so, and a charge's images are corrected for in a model of layered dielectrics. Each charge has the lowest form that a search found near that site with the charge kept at the defect. Where a level lies outside the stack's gap, one of its charges is only metastable, and may lie several eV over a form that gives its carrier to the bands. A layer's band edges are calculated apart, in the same functional on a k-mesh, and lined up by the potential at its inner atoms. They are the bulk material's, and lack a thin layer's confinement, though a monolayer's are those of the lone sheet. A crystal's have r²SCAN's shift from spin–orbit coupling, which nothing else has, and a glass's lie in the tails of its bands. Against 10 measured levels of dangling bonds at Si and SiC under SiO₂, HSE06 was 0.58 eV off on average (28% of the gap). That failed our check, as it did no better between like cases than predicting no change. On Si its +1/0 levels were on average 0.31 eV too low (28%), and its 0/−1 levels 0.13 eV too high (12%). On SiC those of a C adatom over a second-layer C, which may not be the measured centre, were 2.01 eV too high (62%). Against 46 measured levels of main-group defects in bulk crystals, placed in the middle of such stacks' channels, HSE06 gave a value for 43, and was 0.13 eV off on average (7% of the gap). That missed our marks, but beat predicting no change between like cases. Against 24 measured levels of transition metals placed likewise, HSE06 was 0.18 eV off on average (13% of the gap). That passed our check. Against 7 measured valence offsets of heterojunctions, HSE06 was 0.12 eV off on average (23% of their size). That missed our marks, but beat predicting no change between like cases. HSE06's isotropic hyperfine couplings were a median of 22% from 9 measured ones. That missed our marks, but beat predicting no change between like cases."], "members": [{"member": "6.2 Å into the GaN from interface 2, the N face, (000-1), of GaN against Al₀.₂₅Ga₀.₇₅N (at N69, which was bonded to four Ga)", "HSE06": 7.37, "HISS": 8.39, "r²SCAN": 6.87}, {"member": "4.2 Å into the GaN from interface 1, the Ga face, (0001), of GaN under Al₀.₂₅Ga₀.₇₅N (at N97, which was bonded to four Ga)", "HSE06": 7.35, "HISS": 8.38, "r²SCAN": 6.86}, {"member": "1.6 Å into the GaN from interface 1, the Ga face, (0001), of GaN under Al₀.₂₅Ga₀.₇₅N (at N133, which was bonded to four Ga)", "HSE06": 7.3, "HISS": 8.34, "r²SCAN": 6.81}, {"member": "1.0 Å into the Al₀.₂₅Ga₀.₇₅N from interface 1, the Ga face, (0001), of GaN under Al₀.₂₅Ga₀.₇₅N (at N161, which was bonded to four Ga)", "HSE06": 7.36, "HISS": 8.39, "r²SCAN": 6.88}, {"member": "3.5 Å into the Al₀.₂₅Ga₀.₇₅N from interface 1, the Ga face, (0001), of GaN under Al₀.₂₅Ga₀.₇₅N (at N193, which was bonded to three Ga and one Al)", "HSE06": 8.0, "HISS": 9.04, "r²SCAN": 7.56}, {"member": "6.0 Å into the Al₀.₂₅Ga₀.₇₅N from interface 1, the Ga face, (0001), of GaN under Al₀.₂₅Ga₀.₇₅N (at N225, which was bonded to three Ga and one Al)", "HSE06": 8.03, "HISS": 9.06, "r²SCAN": 7.59}], "agreement": {"margin": 0.05, "all methods": {"on_each_member's_sign": {"agree": 6, "disagree": 0}, "on_each_pair's_order": {"agree": 8, "disagree": 0, "too_close_to_tell": 7}}, "HISS against HSE06": {"on_each_member's_sign": {"agree": 6, "disagree": 0}, "on_each_pair's_order": {"agree": 8, "disagree": 0, "too_close_to_tell": 7}, "mean_difference": 1.03, "mean_absolute_difference_as_percent_of_the_mean_size": 13.6, "mean_absolute_difference_in_changes_between_members_as_percent_of_their_mean_size": 2.3}, "r²SCAN against HSE06": {"on_each_member's_sign": {"agree": 6, "disagree": 0}, "on_each_pair's_order": {"agree": 10, "disagree": 0, "too_close_to_tell": 5}, "mean_difference": -0.473, "mean_absolute_difference_as_percent_of_the_mean_size": 6.3, "mean_absolute_difference_in_changes_between_members_as_percent_of_their_mean_size": 8.2}}}]}